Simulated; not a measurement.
{"formula": "Mg4Rh7As6", "space_group": "Im-3m", "property": "plasma frequency and Fermi velocity", "method": {"name": "r²SCAN", "program": "The DFT code and BoltzTraP2 26.3.1", "known_error": "In our tests on 28 metals, its plasma frequencies missed the measured ones by 13% in the median and were mostly too high, most of all in the magnets Fe and FeSn, at 1.7 and 2.6 times the measured."}, "notes": ["BoltzTraP2 interpolated the bands from 84 irreducible k-points. The sums over the Fermi surface are at 300 K, without spin–orbit coupling. The plasma frequency is Drude's, unscreened. All electrons are taken to have one mean free path λ, which isn't calculated. Correlations that make electrons heavier are left out."], "values": {"plasma_frequency_eV": 2.5, "rms_fermi_velocity_1e5_m_per_s": 3.29, "resistivity_times_mean_free_path_1e-16_ohm_m2": 28.3}, "structure": {"cell": {"a": 8.085}, "sites": [["Mg", "8c", 0.25, 0.25, 0.25], ["Rh", "2a", 0, 0, 0], ["Rh", "12d", 0.25, 0, 0.5], ["As", "12e", 0.3148, 0, 0]], "relaxed_in": "r²SCAN", "starting_structure": "a measured one from the Crystallography Open Database"}, "ground_state": {"method": "r²SCAN", "program": "dft", "energy_above_hull_meV_per_atom": 0, "magnetic_order": "none"}, "run_times": {"this_property": ["r²SCAN single point with band energies (17 atoms, 6×6×6 k-mesh, bands at 20 k-points): 15 s on 4 vCPUs (AMD EPYC).", "r²SCAN single point with band energies, 4 runs (17 atoms, 6×6×6 k-mesh): from 9 s (bands at 47 k-points) to 28 s (bands at 320 k-points) on 16 vCPUs (AMD EPYC), summing to 75 s.", "BoltzTraP2, band interpolation and Boltzmann transport, 3 runs (17 atoms, 6 bands): from 3 s (20 irreducible k-points) to 3 s (84 irreducible k-points) on 4 vCPUs (AMD EPYC), summing to 9 s.", "Together these used 22 vCPU-minutes."]}}